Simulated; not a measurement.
{"fragment": "Al(N(CH3)2)(EtCp)", "formula": "AlC9H15N", "abbreviations": {"EtCp": "ethylcyclopentadienyl, C7H9"}, "face": "NiAl(100)", "about": "Part of a network of reactions for the thermal atomic layer deposition of NiAl on itself. The slab was cut from the crystal at rev-vdW-DF2's lattice (a = 2.881 Å), and is 8.6 Å thick, with its lowest 57% of atoms held and Al outermost. In rev-vdW-DF2 its surface energy is 26% above that of the lowest face that was tried, (110), at chemical potentials midway between those of the film's equilibria with its two neighbouring solids. In rev-vdW-DF2's tests of this slab with Cl, CO and an adatom, a finer k-mesh than the energies' moved an energy of adsorption by up to 0.02 eV (1.4%), a wider cell (where the site was the same) by 0.007 eV (0.4%), and more held layers by 0.03 eV (1.9%), where the percentages are of those energies' mean size.", "method": "Plane-wave PAW DFT. rev-vdW-DF2 made the structures and vibrations, from starts that learned potentials proposed, and r²SCAN+rVV10, optB88-vdW and RPBE are single points on those structures. optB88-vdW is close kin to rev-vdW-DF2, so their agreement shows little, and RPBE has no dispersion, so it binds large fragments too weakly. A star marks what is adsorbed. Each fragment is alone in its cell on a clean face, where a film that grows is crowded and rough. Energies are electronic, with no zero-point energy unless they say so. The slab is Al72Ni54, with its lowest 72 atoms held, in a cell of 1.49 nm² by 27.5 Å, with a dipole correction. Its k-mesh is 2×2 shifted for structures and 3×3 shifted for energies, which are extrapolated from a Gaussian smearing of 0.2 eV. Each energy had a search for lower electronic states. rev-vdW-DF2's also tested for a magnet, and the other methods have spin only where it found one. Free molecules and solids were relaxed in rev-vdW-DF2 too, in cells and meshes of their own, and each method has one cutoff for them and the slab. Atoms count as bonded within 1.22 times the sum of their covalent radii plus 0.1 Å, and hollows of different stacking aren't told apart. Wavenumbers are with the slab held still, so by the reduced mass the stretch of a bond to one of its atoms is too low, by up to about half where that atom is much the lighter.", "search": "The learned potential PET-MAD relaxed 112 starts, which were made by docking it at random sites. It then tried 96 changes to the lowest. Another learned potential relaxed 144 more starts. DFT relaxed 4 of the proposed structures.", "known_errors": ["Against 9 binding energies of H, O and small molecules on Ru, Rh and Ir, derived from measurements, the mean absolute error was 0.33 eV (29% of the mean size) in rev-vdW-DF2, 0.49 (43%) in r²SCAN+rVV10, 0.33 (29%) in optB88-vdW and 0.29 (25%) in RPBE. In rev-vdW-DF2, all of them were too strong. RPBE's error is mostly that of NH₃ and two alkanes, which it binds too weakly or not at all. In rev-vdW-DF2, 7 differences between them of over 0.2 eV (0.61 on average) were 25% off, and 100% had the right sign. So rev-vdW-DF2 missed our pass mark (0.2 eV and 25%, with differences under 50% off and 85% right in sign). Trends between faces are barely tested. No measured case had a halogen, a precursor or a large ligand, or was on Mo or a compound.", "In all 26 whole reactions that were checked against tabulated enthalpies (of metal halides, carbonyls and RuO₄), all four methods put the way from the gaseous precursor to the film too far uphill, by a mean 1.6 to 1.9 eV a molecule (47% to 57% of the mean size). Their spread doesn't show this error, and how it's shared among the steps is unknown.", "A random 75 early fragments were searched again, about three times as hard and from another seed. In rev-vdW-DF2 that found a state over 0.1 eV lower (3% of a mean formation energy) in 6 of them, by at most 0.8 eV. The larger ones among them had had about 50 to 65 starts on PET-MAD, where later ones have 112."], "first_starts_that_became_something_else_on_PET-MAD": {"Al([CH3][CH2][C]1[CH][CH]2[CH][CH]12)(N(CH3)2)*": 1, "Al(N(CH3)2)* + (EtCp)*": 1}, "formation_energy_eV": {"reaction": "Al(solid) + 9 CH4(g) + NH3(g) → Al(N(CH3)2)(EtCp)* + 12 H2(g)", "rev-vdW-DF2": 5.46, "r²SCAN+rVV10": 6.49, "optB88-vdW": 5.17, "RPBE": 9.0, "range": "3.83 eV, 59% of their mean size (1.32 eV without RPBE)", "signs": "agree"}, "in_rev-vdW-DF2": {"bonded": "Al to 3 Al; C to 1 Al (×4); N to 1 Al", "bonds_to_the_slab_Å": {"Al1–Al(s)": [2.54, 2.83, 3.0], "C9–Al(s)": [2.06], "C10–Al(s)": [2.06], "C14–Al(s)": [2.06], "C16–Al(s)": [2.02], "N22–Al(s)": [2.02]}, "own_bonds_Å": {"C2–C6": 1.53, "C6–C9": 1.54, "C9–C10": 1.56, "Al1–C12": 1.97, "C10–C12": 1.55, "C12–C14": 1.54, "C9–C16": 1.57, "C14–C16": 1.55, "Al1–N22": 1.97, "C18–N22": 1.48, "N22–C23": 1.48}, "bader_charge_e": -3.1, "bader_charges_e": {"Al1": 1.06, "C2": 0.01, "C6": 0.06, "C9": -0.57, "C10": -0.61, "C12": -0.65, "C14": -0.61, "C16": -0.62, "C18": 0.27, "N22": -1.53, "C23": 0.29}, "work_function_eV": {"clean": 4.24, "with_it": 3.84}, "largest_move_of_a_slab_atom_Å": 0.17, "poses_and_their_eV_above_it_on_the_structures_mesh": [["Al to 3 Al; C to 1 Al (×4); N to 1 Al", 0.0], ["Al to 4 Al; C to 1 Al (×4); N to 1 Al", 0.27]], "structure_Å": "Al1 0.00 0.00 2.01; C2 1.46 5.62 3.35; H3 1.53 6.33 2.51; H4 0.41 5.29 3.42; H5 1.69 6.18 4.27; C6 2.42 4.45 3.16; H7 3.46 4.84 3.11; H8 2.39 3.81 4.07; C9 2.17 3.56 1.93; C10 0.83 2.77 2.02; H11 0.07 3.34 2.59; C12 1.19 1.42 2.69; H13 1.33 1.53 3.78; C14 2.52 1.09 1.97; H15 3.12 0.32 2.49; C16 3.27 2.44 1.85; H17 3.99 2.57 2.68; C18 -2.65 -0.75 2.78; H19 -2.34 -1.71 2.36; H20 -2.43 -0.75 3.87; H21 -3.75 -0.64 2.66; N22 -1.94 0.37 2.12; C23 -2.31 1.62 2.83; H24 -1.98 1.57 3.88; H25 -3.41 1.75 2.82; H26 -1.85 2.49 2.35; Al(s) 0.16 -1.69 0.12; Al(s) 2.20 0.48 0.03; Al(s) -2.04 0.45 0.11; Al(s) 2.17 4.51 0.11; Al(s) 0.16 2.54 0.09; Al(s) 4.19 2.51 0.05"}, "notes_on_the_results": {"doubts": ["It has a ring that lies on the slab, and holds its Al by only one carbon, so it's well on the way to splitting."]}, "run_times": ["a search for a fragment's poses with the learned potential PET-MAD (152 atoms): 1,394 s on 16 vCPUs (AMD EPYC).", "relaxations with a learned potential, and not DFT (152 atoms): 64 s on one shared H100.", "rev-vdW-DF2 relaxation of a slab, 5 runs (126 to 152 atoms): 69 to 297 s each on 16 vCPUs (AMD EPYC, Intel Xeon).", "rev-vdW-DF2 single point on a slab, with a search for lower electronic states, 3 runs (126 to 152 atoms): 41 to 1,399 s each on 16 vCPUs (AMD EPYC, Intel Xeon).", "r²SCAN+rVV10 single point on a slab, with a search for lower electronic states, 2 runs (126 to 152 atoms): 295 to 311 s each on 16 vCPUs (AMD EPYC, Intel Xeon).", "optB88-vdW single point on a slab, with a search for lower electronic states, 2 runs (126 to 152 atoms): 127 to 259 s each on 16 vCPUs (Intel Xeon).", "RPBE single point on a slab, with a search for lower electronic states, 2 runs (126 to 152 atoms): 196 to 212 s each on 16 vCPUs (Intel Xeon).", "rev-vdW-DF2 force constants of an adsorbate by finite differences in the DFT code, 5 runs (152 atoms): 843 to 4,369 s each on 16 vCPUs (AMD EPYC, Intel Xeon)."]}